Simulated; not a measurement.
{"formula": "TaV5Pt2", "space_group": "P-4m2", "property": "Bader charges", "method": {"name": "r²SCAN, with Bader's analysis of the density", "program": "our DFT code", "known_error": "In our tests on over 100 crystals, our DFT code's and VASP's mean charges of an element differed by 0.01 e in the median, and by about 0.3 e at most, in perchlorates, where our DFT code's match a calculation with all the electrons."}, "notes": ["A Bader charge is not an oxidation state: in a salt it's usually smaller, and in an alloy it also counts how the atoms share the space.", "Our own script averages the atoms' charges, and gives any maximum of the density on a bond between two like atoms of a non-metal or metalloid to those atoms.", "Electrons between the atoms, as in an electride, count as an atom's unless the density has a maximum there.", "The values leave out spin–orbit coupling.", "The remaining notes are on the crystal's structure and ground state.", "r²SCAN can give a metal moments that are too large, or that the real one lacks, and can choose the wrong order."], "values": {"mean_charges_e": {"Ta": 0.71, "V": 0.77, "Pt": -2.28}, "mean_basin_volumes_Å3": {"Ta": 14.9, "V": 11.1, "Pt": 22.8}}, "structure": {"cell": {"a": 4.854, "c": 4.917}, "sites": [["Ta", "1a", 0, 0, 0], ["V", "1d", 0, 0, 0.5], ["V", "4k", 0.2489, 0.5, 0.2565], ["Pt", "2g", 0, 0.5, 0.7475]], "relaxed_in": "r²SCAN", "starting_structure": "a calculated one from the Open Quantum Materials Database"}, "ground_state": {"method": "r²SCAN", "program": "our DFT code", "energy_above_hull_meV_per_atom": 10, "magnetic_order": "antiferromagnetic"}, "run_times": {"this_property": ["Our DFT code, r²SCAN single point with Bader charges (8 atoms, 700 k-points, spin-polarised): 80 s on 16 vCPUs (AMD EPYC)."]}}